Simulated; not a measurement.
{"formula": "Ce5Ho3N8", "space_group": "R-3m", "property": "band gap", "method": {"name": "HSE06, without phonons or spin–orbit coupling", "program": "our DFT code", "known_error": "In our tests HSE06 left no gap in two magnets that are measured to have one of about 1 eV or more."}, "notes": ["The calculation keeps the crystal's symmetry, so it could miss a gap that needs orbitals or charges to order, or atoms to pair.", "The remaining notes are on the crystal's structure and ground state.", "Ho is calculated as trivalent, with its 4f electrons held in the core, so their moment and levels are left out. Its PAW file is pslibrary's, regenerated with an added f projector that was set by agreement with VASP.", "r²SCAN leaves the 4f electron of trivalent Ce at the Fermi level, which can make an insulator a metal. A partly filled 4f shell has several states in r²SCAN, and a calculation can end in one that is up to 0.1 eV per atom above the lowest.", "r²SCAN can give a metal moments that are too large, or that the real one lacks, and can choose the wrong order."], "caution": "The crystal's structure or ground state is in some doubt; see the notes after the results.", "values": {"band_gap_eV": 0.0, "sizes_of_the_largest_moments_within_atomic_spheres_μB": {"Ce": 0.88}}, "structure": {"cell": {"a": 7.054, "c": 17.339}, "sites": [["Ce", "3a", 0, 0, 0], ["Ce", "3b", 0, 0, 0.5], ["Ce", "9d", 0.5, 0, 0.5], ["Ho", "9e", 0.5, 0, 0], ["N", "6c", 0, 0, 0.2521], ["N", "18h", 0.1645, 0.8355, 0.5857]], "relaxed_in": "r²SCAN", "starting_structure": "a calculated one from the Alexandria database"}, "ground_state": {"method": "r²SCAN", "program": "our DFT code", "energy_above_hull_meV_per_atom": 25, "band_gap_eV": 0.0, "magnetic_order_without_the_4f_moments_of_Ho": "antiferromagnetic", "kind_of_order_is_decided_in_this_method": false}, "notes_on_the_results": {"notes": ["The remaining notes are on the crystal's structure and ground state.", "The magnetic order is undecided, since the lowest states are too close to rank with confidence."]}, "run_times": {"this_property": ["Our DFT code, HSE06 single point with band energies, 2 runs (32 atoms, 32 k-points, bands at 3 k-points, spin-polarised): 23 to 28 min each on 32 vCPUs (AMD EPYC).", "Our DFT code, PBEsol+U single point, 2 runs (32 atoms, 4 k-points, spin-polarised): 23 to 74 s each on 4 vCPUs (AMD EPYC).", "Our DFT code, PBEsol+U search for the lowest filling of the orbitals (32 atoms, 4 k-points, spin-polarised, light settings): 3.0 min on 4 vCPUs (AMD EPYC).", "Together these used 27 vCPU-hours."]}}